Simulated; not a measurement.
{"formula": "MgB9N", "space_group": "R-3m", "property": "surface energy and band edges", "of": {"face": "(0 0 0 1)", "termination": "Mg, with 3 B at 0.14 Å beneath it as cut"}, "method": {"name": "r²SCAN on a slab, with HSE06 for the band edges that are marked so", "program": "dft", "known_error": "In our tests on ten faces, ionisation energies were on average 0.4 eV off in HSE06 and 0.8 in r²SCAN, and up to 1.1 and 1.7 too low (MgO), and seven faces' affinities 0.3 and 0.4 eV off on average, and up to 0.9 and 1.2; the surface energy is untested."}, "notes": ["The band edges given are the crystal's own.", "Broken B–B bonds may be left dangling, and a face that rebonds can have a far lower energy and other band edges.", "The surface stress is rough: in our test on one face of a metal, it went from 0.8 to 1.9 N/m with the mesh and the thickness.", "The cut breaks 23.1 B–B (1.76 Å) bonds per nm², for the two new faces together.", "The slab is bare and stoichiometric. A learned potential (PET-OMat) chose its cut and starting positions, from which r²SCAN relaxed it, with its middle held. A reconstruction may have been missed.", "The remaining notes are on the crystal's structure and ground state.", "The gap in r²SCAN is typically 20 to 30% too narrow, by our tests."], "caution": "Some of these results are doubtful; see the notes after them.", "structure": {"cell": {"a": 5.478, "c": 19.987}, "sites": [["Mg", "6c", 0, 0, 0.1959], ["B", "18h", 0.1059, 0.8941, 0.5361], ["B", "18h", 0.1078, 0.8922, 0.0676], ["B", "18h", 0.1562, 0.8438, 0.6827], ["N", "6c", 0, 0, 0.3004]], "relaxed_in": "r²SCAN", "starting_structure": "a measured one from the Crystallography Open Database", "slab": {"atoms": 66, "thickness_A": 20.0, "surface_cell": {"a": 5.48, "b": 5.48, "gamma": 120.0}}}, "values": {"surface_energy_J_per_m2": 2.89, "ionisation_energy_eV": 5.29, "electron_affinity_eV": 3.4, "ionisation_energy_hse06_eV": 5.59, "electron_affinity_hse06_eV": 3.22, "work_function_eV": 4.95, "gap_at_face_eV": 0.0, "tensile_surface_stress_averaged_over_directions_N_per_m": 1.4, "outer_atoms_move_out_from_slab_middle_A": {"Mg": -0.08}}, "ground_state": {"method": "r²SCAN", "program": "dft", "energy_above_hull_meV_per_atom": 0, "magnetic_order": "none"}, "notes_on_the_results": {"notes": ["The face has states of its own at the Fermi level. Moments or a larger reconstruction could open a gap and lower the energy.", "HSE06 was run on a mesh that is coarse for a slab with no gap, so its band edges are less sure."]}, "run_times": {"this_property": ["The learned potential PET-OMat, first guess at the structure, which DFT may not use (22 atoms): 8 s on 4 vCPUs (AMD EPYC).", "The learned potential PET-OMat, screening and relaxations of candidate slabs, 4 runs: from 57 s (at most 128 atoms, 1 face) to 4.9 min (at most 128 atoms, 11 faces) on 16 vCPUs (Intel Xeon), summing to 9.5 min.", "r²SCAN relaxation in a fixed cell, 11 runs (cell with vacuum): from 16 s (44 atoms, 9 k-points, 5 steps) to 5.8 min (110 atoms, 35 k-points, 4 steps) on 16 vCPUs, summing to 22 min.", "r²SCAN single point, 14 runs: from 9 s (44 atoms, 100 k-points, cell with vacuum) to 4.0 min (110 atoms, 80 k-points, cell with vacuum) on 16 vCPUs, summing to 11 min.", "r²SCAN single point, 2 runs: 13 s (22 atoms, 192 k-points) and 17 s (44 atoms, 16 k-points, cell with vacuum) on 4 vCPUs (AMD EPYC).", "HSE06 single point with band energies (22 atoms, 108 k-points, bands at 3 k-points): 49 s on 16 vCPUs (AMD EPYC).", "r²SCAN single point with band energies, 2 runs (22 atoms, bands at 1 k-point): 3 s (50 k-points) and 4 s (108 k-points) on 4 vCPUs (AMD EPYC).", "r²SCAN single point with band energies (110 atoms, 24 k-points, bands at 22 k-points, cell with vacuum): 2.3 min on 16 vCPUs (AMD EPYC).", "HSE06 single point, 4 runs (cell with vacuum): from 66 s (44 atoms, 16 k-points) to 15 min (66 atoms, 16 k-points) on 16 vCPUs (AMD EPYC), summing to 35 min.", "Together these used 22 vCPU-hours.", "These runs were for 4 cuts of its faces together."]}}